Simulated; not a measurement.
{"material": "EuSi₂ on BP(001)", "family": "semiconductors under one contact", "design": {"semiconductor": "BP", "face": "(001)", "contact": "EuSi2"}, "name": "EuSi₂ on BP(001)", "semiconductor": "BP", "semiconductor_face": "(001)", "contact": "EuSi2", "contact_structure": "ThSi₂ type", "contact_space_group": "I4_1/amd", "spin": "collinear, started from parallel moments", "terminating_element": null, "segregated_element": null, "method": "Periodic cells of alternating semiconductor and contact, each with two interfaces and its own orientation of the contact, which takes the strain. The learned potential PET-MAD chose each cell's endings and arrangement. Our DFT code then relaxed all but the semiconductor's middle in r²SCAN (PAW, 480 eV). A barrier joins r²SCAN's Fermi level to the bulk's HSE06 band edges through the electrostatic potential in that middle, with spin–orbit coupling in the valence edge. It and the interface energy are means of the cell's two interfaces. The interface energy is against the bulk semiconductor and the strained contact, whose strain energy is r²SCAN's, at the chemical potentials given, which are in the middle of any range that is left free, and against the pure element for any added atoms. What any stress in that crystal adds to their difference is taken out. The comparison with measurements doesn't test that strain energy. The interface energy with no reservoir has each cell at the potentials that favour it least, of those that the two crystals allow. A relaxation has settled once its forces are under 0.12 eV/Å and the next step promises under 0.03 eV, or once they are under 0.35 eV/Å and two steps have gained under 0.03 eV.", "check_against_measurements": {"summary": "The calculated electron barriers were compared with 84 published values, for cleanly laid metals and a few silicides on 16 semiconductors, and their difference between two semiconductors under one contact was 0.42 eV off (root mean square), or 0.38 eV without two partly finished cases. Diamond, SiC, GaN and ZnO were then set aside, as their barriers had been 0.6 to 1.2 eV off in separate checks of changing the contact, and on the other eleven it was 0.30 eV off, against 0.58 eV for predicting none, with barriers that were 0.16 eV too low on average, and nearly 0.4 eV on ZnS, ZnTe and CdTe. The difference between two contacts on one III–V crystal was worse than predicting none, and so was that between two nitrides or other such compounds on Si or Ge. On Ge, counting a later comparison, six of the seven contacts that were calculated under 0.35 eV measure 0.49 to 0.60. The ordered alloys, InAs, GaSb, AlSb, AlP, BP, BAs, BeTe, CdSe, the polar faces of CdS, compound contacts on any of these but Si and Ge, hole barriers, interface energies and the effect of changing the face are unchecked.", "properties": {"electron barrier": {"bar": "missed, with an error in a change of 0.42 eV, against a bar of 0.40 and 1.50 for predicting no change, once two partly finished cases are counted", "least_change_taken_as_resolved": "0.45 eV"}}, "failed": {"a barrier's change between two contacts on one III–V crystal": "an error in a change of 0.22 eV, against a bar of 0.40 and 0.17 for predicting no change", "a barrier's change between two nitrides or other such compounds on Si or Ge": "an error in a change of 0.36 eV, against a bar of 0.40 and 0.26 for predicting no change"}}, "notes": ["every interface is clean and at 0 K; the search lets the outer 3 to 4 Å of each crystal mix, which for a reactive metal can take up most or all of the contact, as that may be only 11 Å thick", "the search is short and can miss the lowest arrangement, and the barriers have no image lowering or band bending", "the k-mesh is shifted to leave out the zone's centre, so states at a band's very edge aren't sampled; a negative barrier means that the Fermi level lies in the band, and its size is rough", "VASP supplied the band edges' small steps from the k-mesh to the true extrema, and the spin–orbit shift", "the learned potential was given Sr in place of Eu"], "caution": "Some of these results are doubtful; see the notes after them.", "electron_barrier_eV": 1.31, "hole_barrier_eV": 0.64, "hse06_band_gap_eV": 1.95, "interface_energy_J_per_m2": 0.39, "interface_energy_with_no_reservoir_J_per_m2": 1.47, "values_are": "means over the cells", "cells_without_a_result": 0, "barrier_standard_error_eV": 0.19, "barrier_standard_error_is": "from these cells' scatter", "chemical_potentials_against_the_elements_eV": {"B": -0.48, "P": -0.48, "Eu": -0.88, "Si": -0.44}, "cells": [{"contact_face": "(101)", "contact_strains_percent": [6.2, -5.0], "area_angstrom2": 61.6, "formula": "B60Eu16P66Si24", "electron_barrier_eV": 1.42, "hole_barrier_eV": 0.53, "interface_energy_J_per_m2": 0.16, "rough_electron_barriers_at_the_semiconductors_upper_and_lower_faces_from_the_field_in_its_middle_eV": [1.72, 1.13], "k_mesh": [4, 4, 1], "largest_force_eV_per_angstrom": 0.036, "relaxation_settled": true, "thickest_mixed_layer_angstrom": 0.0, "contact_atoms": 40, "contact_atoms_over_3.6_angstrom_from_the_semiconductors": 32, "structure_from_the_learned_potential": {"lattice_angstrom": [[3.205, 6.409, 0.0], [-6.409, 6.409, 0.0], [-2.074, 4.244, 40.598]], "species": ["Si", "Si", "Si", "Si", "Si", "Si", "Eu", "Eu", "Eu", "Eu", "P", "P", "P", "P", "P", "P", "B", "B", "B", "B", "B", "B", "P", "P", "P", "P", "P", "P", "B", "B", "B", "B", "B", "B", "P", "P", "P", "P", "P", "P", "B", "B", "B", "B", "B", "B", "P", "P", "P", "P", "P", "P", "B", "B", "B", "B", "B", "B", "P", "P", "P", "P", "P", "P", "B", "B", "B", "B", "B", "B", "P", "P", "P", "P", "P", "P", "B", "B", "B", "B", "B", "B", "P", "P", "P", "P", "P", "P", "B", "B", "B", "B", "B", "B", "P", "P", "P", "P", "P", "P", "B", "B", "B", "B", "B", "B", "P", "P", "P", "P", "P", "P", "B", "B", "B", "B", "B", "B", "P", "P", "P", "P", "P", "P", "B", "B", "B", "B", "B", "B", "P", "P", "P", "P", "P", "P", "Eu", "Eu", "Eu", "Eu", "Si", "Si", "Si", "Si", "Si", "Si", "Si", "Si", "Eu", "Eu", "Eu", "Eu", "Si", "Si", "Si", "Si", "Si", "Si", "Si", "Si", "Eu", "Eu", "Eu", "Eu", "Si", "Si"], "cartesian_positions_angstrom": [[-2.642, 8.539, -17.34], [0.554, 5.346, -17.22], [-3.561, 10.882, -17.041], [-0.333, 7.622, -16.981], [-1.984, 2.791, -16.364], [-5.204, 6.013, -16.367], [1.032, 2.602, -15.373], [-2.188, 5.796, -15.234], [-1.537, 9.71, -14.764], [1.7, 6.47, -14.39], [-0.003, 4.368, -12.514], [-3.215, 8.443, -12.492], [0.01, 2.055, -12.478], [-3.212, 10.768, -12.464], [-3.186, 4.369, -12.46], [0.006, 8.446, -12.456], [-1.589, 4.704, -11.35], [-4.807, 8.117, -11.351], [-1.596, 11.111, -11.345], [1.593, 4.703, -11.348], [-1.604, 8.118, -11.344], [-1.591, 1.71, -11.342], [-4.805, 6.41, -10.33], [-1.599, 6.41, -10.327], [1.606, 6.41, -10.322], [-1.604, 9.616, -10.107], [1.603, 3.204, -10.106], [-1.594, 3.209, -10.101], [-3.202, 6.41, -9.149], [0.002, 6.411, -9.147], [-3.2, 12.819, -9.146], [-3.203, 9.618, -9.006], [0.002, 9.615, -9.008], [0.005, 3.204, -9.003], [-3.204, 7.986, -7.943], [-3.204, 4.835, -7.943], [0.003, 7.986, -7.942], [0.002, 1.574, -7.939], [-3.203, 11.245, -7.94], [0.002, 4.834, -7.94], [-1.6, 7.992, -6.807], [-4.804, 7.99, -6.804], [-1.602, 4.829, -6.806], [-4.805, 4.829, -6.805], [1.604, 7.991, -6.805], [1.604, 4.829, -6.805], [-1.601, 3.205, -5.687], [-1.601, 6.41, -5.657], [-1.602, 9.614, -5.686], [-4.806, 6.409, -5.654], [1.603, 3.205, -5.686], [1.603, 6.41, -5.656], [3.205, 6.409, -4.526], [0.001, 3.205, -4.543], [0.001, 6.41, -4.526], [0.001, 9.614, -4.544], [-3.203, 6.409, -4.527], [-3.204, 9.614, -4.543], [0.0, 1.602, -3.399], [0.0, 4.807, -3.399], [0.0, 8.012, -3.399], [-3.205, 4.807, -3.399], [-3.205, 8.012, -3.399], [-3.205, 11.216, -3.399], [-1.602, 11.216, -2.266], [-4.807, 8.012, -2.266], [1.602, 4.807, -2.266], [1.602, 8.012, -2.266], [-1.602, 4.807, -2.266], [-1.602, 8.012, -2.266], [-4.807, 6.409, -1.133], [1.602, 3.205, -1.133], [1.602, 6.409, -1.133], [-1.602, 3.205, -1.133], [-1.602, 6.409, -1.133], [-1.602, 9.614, -1.133], [0.0, 9.614, 0.0], [-3.205, 6.409, 0.0], [-3.205, 9.614, 0.0], [3.205, 6.409, 0.0], [0.0, 3.205, 0.0], [0.0, 6.409, 0.0], [-3.205, 4.807, 1.133], [-3.205, 8.012, 1.133], [-3.205, 11.216, 1.133], [0.0, 1.602, 1.133], [0.0, 4.807, 1.133], [0.0, 8.012, 1.133], [1.602, 8.012, 2.266], [-1.602, 4.807, 2.266], [-1.602, 8.012, 2.266], [-1.602, 11.216, 2.266], [-4.807, 8.012, 2.266], [1.602, 4.807, 2.266], [-1.602, 3.205, 3.399], [-1.602, 6.409, 3.399], [-1.602, 9.614, 3.399], [-4.807, 6.409, 3.399], [1.602, 3.205, 3.399], [1.602, 6.409, 3.399], [3.2, 6.41, 4.529], [0.005, 3.203, 4.53], [-0.0, 6.409, 4.542], [-0.005, 9.615, 4.529], [-3.2, 6.408, 4.53], [-3.205, 9.614, 4.542], [-0.001, 1.601, 5.662], [0.002, 4.796, 5.676], [-0.003, 8.023, 5.674], [-3.206, 4.805, 5.663], [-3.203, 8.001, 5.676], [-3.207, 11.227, 5.674], [-1.61, 4.778, 6.796], [-4.815, 7.981, 6.796], [-4.804, 4.834, 6.797], [-1.6, 1.628, 6.796], [-1.601, 8.015, 6.824], [1.604, 4.809, 6.823], [-1.594, 6.359, 7.921], [-4.8, 9.563, 7.921], [-1.614, 9.668, 7.935], [1.591, 6.463, 7.934], [-4.808, 6.405, 7.988], [-1.604, 3.2, 7.986], [-0.01, 6.403, 9.073], [-3.215, 9.609, 9.073], [-3.157, 6.39, 9.097], [0.046, 3.184, 9.097], [-0.044, 9.644, 9.112], [3.16, 6.439, 9.112], [-0.448, 7.996, 10.168], [-3.652, 11.201, 10.168], [-2.818, 8.008, 10.22], [0.386, 4.803, 10.22], [-3.154, 4.824, 10.26], [0.05, 1.619, 10.26], [-1.794, 2.966, 12.126], [-4.998, 6.171, 12.126], [-4.321, 9.912, 12.834], [-1.116, 6.707, 12.833], [1.894, 6.575, 14.006], [-1.311, 9.781, 14.006], [0.238, 1.713, 14.702], [-2.966, 4.918, 14.702], [-0.656, 4.017, 14.919], [-3.861, 7.222, 14.919], [-2.397, 8.719, 15.797], [0.811, 5.511, 15.797], [-2.558, 11.751, 16.435], [0.645, 8.543, 16.43], [-1.956, 5.938, 17.482], [1.25, 2.734, 17.482], [-2.129, 8.97, 18.215], [1.076, 5.765, 18.218], [-3.826, 4.061, 19.013], [-0.622, 0.859, 19.009], [-4.756, 6.338, 19.254], [-1.553, 3.129, 19.238], [-3.257, 7.869, 20.007], [-0.057, 4.652, 20.003], [-3.43, 10.886, 20.778], [-0.226, 7.679, 20.761], [-2.84, 5.072, 21.812], [0.39, 1.874, 21.802], [-2.977, 8.112, 22.44], [0.194, 4.912, 22.416]]}, "structure_relaxed_in_r2scan": {"lattice_angstrom": [[3.205, 6.409, 0.0], [-6.409, 6.409, 0.0], [-1.944, 4.369, 39.588]], "species": ["Si", "Si", "Si", "Si", "Si", "Si", "Eu", "Eu", "Eu", "Eu", "P", "P", "P", "P", "P", "P", "B", "B", "B", "B", "B", "B", "P", "P", "P", "P", "P", "P", "B", "B", "B", "B", "B", "B", "P", "P", "P", "P", "P", "P", "B", "B", "B", "B", "B", "B", "P", "P", "P", "P", "P", "P", "B", "B", "B", "B", "B", "B", "P", "P", "P", "P", "P", "P", "B", "B", "B", "B", "B", "B", "P", "P", "P", "P", "P", "P", "B", "B", "B", "B", "B", "B", "P", "P", "P", "P", "P", "P", "B", "B", "B", "B", "B", "B", "P", "P", "P", "P", "P", "P", "B", "B", "B", "B", "B", "B", "P", "P", "P", "P", "P", "P", "B", "B", "B", "B", "B", "B", "P", "P", "P", "P", "P", "P", "B", "B", "B", "B", "B", "B", "P", "P", "P", "P", "P", "P", "Eu", "Eu", "Eu", "Eu", "Si", "Si", "Si", "Si", "Si", "Si", "Si", "Si", "Eu", "Eu", "Eu", "Eu", "Si", "Si", "Si", "Si", "Si", "Si", "Si", "Si", "Eu", "Eu", "Eu", "Eu", "Si", "Si"], "cartesian_positions_angstrom": [[-2.628, 8.588, -17.078], [0.584, 5.391, -16.954], [-3.582, 10.853, -16.843], [-0.373, 7.626, -16.807], [-2.037, 2.747, -16.052], [-5.269, 5.978, -16.049], [0.981, 2.594, -15.313], [-2.239, 5.783, -15.238], [-1.562, 9.692, -14.61], [1.67, 6.461, -14.274], [0.007, 4.378, -12.51], [-3.219, 8.426, -12.481], [0.011, 2.039, -12.468], [-3.213, 10.794, -12.441], [-3.186, 4.386, -12.45], [-0.001, 8.424, -12.441], [-1.586, 4.705, -11.356], [-4.811, 8.112, -11.347], [-1.594, 11.117, -11.338], [1.591, 4.706, -11.341], [-1.607, 8.112, -11.337], [-1.594, 1.704, -11.34], [-4.806, 6.41, -10.312], [-1.599, 6.407, -10.315], [1.606, 6.409, -10.303], [-1.605, 9.614, -10.102], [1.601, 3.203, -10.102], [-1.592, 3.209, -10.105], [-3.202, 6.409, -9.146], [-0.0, 6.412, -9.142], [-3.2, 12.816, -9.14], [-3.206, 9.617, -9.005], [0.004, 9.616, -9.011], [0.003, 3.202, -9.003], [-3.203, 7.986, -7.94], [-3.203, 4.834, -7.941], [0.004, 7.989, -7.94], [0.002, 1.574, -7.938], [-3.204, 11.242, -7.936], [0.002, 4.832, -7.94], [-1.6, 7.994, -6.806], [-4.805, 7.99, -6.805], [-1.601, 4.829, -6.805], [-4.805, 4.829, -6.806], [1.605, 7.99, -6.804], [1.603, 4.828, -6.804], [-1.603, 3.205, -5.683], [-1.601, 6.411, -5.656], [-1.601, 9.616, -5.683], [-4.805, 6.41, -5.655], [1.604, 3.204, -5.683], [1.603, 6.408, -5.655], [3.205, 6.41, -4.527], [0.001, 3.205, -4.543], [0.001, 6.41, -4.527], [0.0, 9.614, -4.542], [-3.203, 6.41, -4.527], [-3.204, 9.614, -4.543], [0.0, 1.602, -3.399], [0.0, 4.807, -3.399], [0.0, 8.012, -3.399], [-3.205, 4.807, -3.399], [-3.205, 8.012, -3.399], [-3.205, 11.216, -3.399], [-1.602, 11.216, -2.266], [-4.807, 8.012, -2.266], [1.602, 4.807, -2.266], [1.602, 8.012, -2.266], [-1.602, 4.807, -2.266], [-1.602, 8.012, -2.266], [-4.807, 6.409, -1.133], [1.602, 3.205, -1.133], [1.602, 6.409, -1.133], [-1.602, 3.205, -1.133], [-1.602, 6.409, -1.133], [-1.602, 9.614, -1.133], [0.0, 9.614, 0.0], [-3.205, 6.409, 0.0], [-3.205, 9.614, 0.0], [3.205, 6.409, 0.0], [0.0, 3.205, 0.0], [0.0, 6.409, 0.0], [-3.205, 4.807, 1.133], [-3.205, 8.012, 1.133], [-3.205, 11.216, 1.133], [0.0, 1.602, 1.133], [0.0, 4.807, 1.133], [0.0, 8.012, 1.133], [1.602, 8.012, 2.266], [-1.602, 4.807, 2.266], [-1.602, 8.012, 2.266], [-1.602, 11.216, 2.266], [-4.807, 8.012, 2.266], [1.602, 4.807, 2.266], [-1.602, 3.205, 3.399], [-1.602, 6.409, 3.399], [-1.602, 9.614, 3.399], [-4.807, 6.409, 3.399], [1.602, 3.205, 3.399], [1.602, 6.409, 3.399], [3.2, 6.408, 4.532], [0.004, 3.203, 4.535], [-0.001, 6.408, 4.545], [-0.005, 9.613, 4.532], [-3.2, 6.408, 4.535], [-3.205, 9.612, 4.545], [-0.005, 1.599, 5.668], [0.003, 4.797, 5.683], [-0.005, 8.02, 5.68], [-3.209, 4.804, 5.668], [-3.201, 8.001, 5.684], [-3.21, 11.224, 5.68], [-1.612, 4.78, 6.804], [-4.817, 7.985, 6.803], [-4.807, 4.825, 6.807], [-1.602, 1.62, 6.807], [-1.6, 8.011, 6.834], [1.604, 4.806, 6.834], [-1.591, 6.358, 7.932], [-4.797, 9.563, 7.932], [-1.618, 9.659, 7.945], [1.586, 6.454, 7.945], [-4.809, 6.405, 7.982], [-1.605, 3.2, 7.983], [-0.008, 6.397, 9.096], [-3.213, 9.602, 9.095], [-3.165, 6.403, 9.101], [0.039, 3.198, 9.101], [-0.041, 9.632, 9.116], [3.164, 6.427, 9.116], [-0.422, 7.988, 10.184], [-3.628, 11.193, 10.184], [-2.83, 8.004, 10.244], [0.374, 4.798, 10.244], [-3.177, 4.83, 10.263], [0.027, 1.625, 10.263], [-1.782, 3.027, 11.972], [-4.986, 6.232, 11.972], [-4.364, 9.982, 12.806], [-1.16, 6.777, 12.805], [1.886, 6.638, 13.684], [-1.319, 9.844, 13.683], [0.217, 1.742, 14.491], [-2.989, 4.947, 14.49], [-0.734, 3.984, 14.666], [-3.938, 7.189, 14.666], [-2.417, 8.712, 15.414], [0.787, 5.506, 15.415], [-2.593, 11.75, 16.07], [0.609, 8.544, 16.067], [-1.913, 6.005, 17.1], [1.294, 2.799, 17.101], [-2.086, 9.057, 17.772], [1.118, 5.851, 17.773], [-3.765, 4.159, 18.518], [-0.56, 0.955, 18.514], [-4.753, 6.378, 18.746], [-1.552, 3.17, 18.735], [-3.216, 7.89, 19.466], [-0.022, 4.683, 19.457], [-3.392, 10.936, 20.156], [-0.195, 7.736, 20.145], [-2.727, 5.202, 21.178], [0.501, 2.001, 21.156], [-2.87, 8.254, 21.819], [0.314, 5.033, 21.8]]}}, {"contact_face": "(001)", "contact_strains_percent": [6.2, 6.2], "area_angstrom2": 41.1, "formula": "B40Eu14P46Si20", "electron_barrier_eV": 1.56, "hole_barrier_eV": 0.39, "interface_energy_J_per_m2": 0.5, "k_mesh": [4, 4, 1], "largest_force_eV_per_angstrom": 0.111, "relaxation_settled": true, "thickest_mixed_layer_angstrom": 1.8, "contact_atoms": 34, "contact_atoms_over_3.6_angstrom_from_the_semiconductors": 26, "structure_from_the_learned_potential": {"lattice_angstrom": [[6.409, 0.0, 0.0], [0.0, 6.409, 0.0], [1.495, 1.492, 47.974]], "species": ["Si", "Si", "Si", "Si", "Eu", "Eu", "P", "Eu", "P", "P", "P", "P", "B", "B", "B", "B", "P", "P", "P", "P", "B", "B", "B", "B", "P", "P", "P", "P", "B", "B", "B", "B", "P", "P", "P", "P", "B", "B", "B", "B", "P", "P", "P", "P", "B", "B", "B", "B", "P", "P", "P", "P", "B", "B", "B", "B", "P", "P", "P", "P", "B", "B", "B", "B", "P", "P", "P", "P", "B", "B", "B", "B", "P", "P", "P", "P", "B", "B", "B", "B", "P", "P", "P", "P", "B", "B", "B", "B", "P", "P", "P", "P", "Eu", "P", "Eu", "Eu", "Si", "Si", "Si", "Si", "Eu", "Eu", "Si", "Si", "Si", "Si", "Eu", "Eu", "Si", "Si", "Si", "Si", "Eu", "Eu", "Si", "Si", "Si", "Si", "Eu", "Eu"], "cartesian_positions_angstrom": [[3.424, 1.501, -16.626], [0.422, 4.497, -16.493], [1.957, 2.974, -15.581], [5.581, 5.734, -14.96], [5.19, 2.516, -14.134], [2.367, 6.149, -14.122], [2.03, 2.937, -13.4], [0.023, 4.807, -11.711], [1.622, 0.486, -10.234], [4.791, 0.472, -10.237], [4.802, 2.748, -10.228], [1.607, 2.76, -10.15], [0.002, 0.12, -9.093], [3.207, 0.121, -9.091], [3.212, 3.101, -9.074], [6.402, 3.084, -9.053], [3.21, 4.817, -8.069], [6.407, 4.812, -8.055], [3.213, 1.604, -7.836], [6.404, 1.594, -7.827], [1.608, 4.813, -6.883], [4.804, 4.813, -6.877], [1.606, 1.602, -6.741], [4.805, 1.596, -6.731], [1.605, -0.022, -5.671], [1.603, 3.231, -5.676], [4.806, -0.025, -5.664], [4.808, 3.228, -5.673], [3.205, 3.22, -4.536], [3.205, -0.015, -4.531], [6.41, 3.222, -4.536], [6.411, -0.016, -4.533], [3.205, 4.807, -3.399], [3.205, 1.602, -3.399], [6.409, 4.807, -3.399], [6.409, 1.602, -3.399], [4.807, 1.602, -2.266], [4.807, 4.807, -2.266], [1.602, 1.602, -2.266], [1.602, 4.807, -2.266], [4.807, 3.205, -1.133], [4.807, 0.0, -1.133], [1.602, 3.205, -1.133], [1.602, 0.0, -1.133], [0.0, 0.0, 0.0], [0.0, 3.205, 0.0], [3.205, 0.0, 0.0], [3.205, 3.205, 0.0], [0.0, 1.602, 1.133], [0.0, 4.807, 1.133], [3.205, 1.602, 1.133], [3.205, 4.807, 1.133], [1.602, 4.807, 2.266], [1.602, 1.602, 2.266], [4.807, 4.807, 2.266], [4.807, 1.602, 2.266], [1.602, 0.0, 3.399], [1.602, 3.205, 3.399], [4.807, 0.0, 3.399], [4.807, 3.205, 3.399], [3.205, 3.205, 4.526], [3.205, -0.001, 4.527], [-0.001, 3.205, 4.544], [-0.001, -0.0, 4.544], [3.204, 4.806, 5.656], [3.205, 1.602, 5.654], [-0.002, 4.806, 5.688], [-0.002, 1.602, 5.687], [1.624, 1.603, 6.802], [1.623, 4.804, 6.805], [4.784, 1.602, 6.808], [4.782, 4.806, 6.809], [1.631, 6.409, 7.934], [1.628, 3.201, 7.942], [4.777, 6.408, 7.944], [4.774, 3.203, 7.947], [0.006, 0.003, 8.996], [6.408, 3.201, 9.007], [3.197, 0.003, 9.15], [3.197, 3.199, 9.157], [0.005, 4.813, 10.095], [6.408, 1.595, 10.104], [3.194, 4.809, 10.327], [3.195, 1.596, 10.341], [4.922, 4.816, 11.322], [4.911, 1.596, 11.344], [1.482, 1.601, 11.363], [1.475, 4.806, 11.367], [5.248, 3.201, 12.418], [5.259, 0.005, 12.495], [1.111, 3.184, 12.506], [1.123, 0.018, 12.509], [3.199, 4.782, 13.978], [5.066, 2.762, 15.665], [1.864, 2.428, 16.38], [5.505, 6.022, 16.39], [2.285, 5.626, 17.21], [5.042, 2.851, 17.842], [3.513, 4.38, 18.755], [0.103, 1.386, 18.888], [0.354, 4.583, 19.91], [3.309, 1.131, 19.908], [3.447, 4.456, 21.122], [0.186, 1.307, 21.198], [5.034, 6.106, 22.235], [1.799, 2.868, 22.235], [1.83, 6.073, 23.392], [5.005, 2.898, 23.421], [5.034, 6.078, 24.564], [1.827, 2.87, 24.564], [3.423, 1.259, 25.671], [0.234, 4.478, 25.671], [0.227, 1.265, 26.84], [3.407, 4.495, 26.816], [3.428, 1.295, 28.0], [0.203, 4.475, 28.001], [5.0, 2.908, 29.037], [1.848, 6.059, 29.111], [1.718, 2.741, 30.323], [5.167, 6.194, 30.322]]}, "structure_relaxed_in_r2scan": {"lattice_angstrom": [[6.409, 0.0, 0.0], [0.0, 6.409, 0.0], [1.495, 1.512, 47.601]], "species": ["Si", "Si", "Si", "Si", "Eu", "Eu", "P", "Eu", "P", "P", "P", "P", "B", "B", "B", "B", "P", "P", "P", "P", "B", "B", "B", "B", "P", "P", "P", "P", "B", "B", "B", "B", "P", "P", "P", "P", "B", "B", "B", "B", "P", "P", "P", "P", "B", "B", "B", "B", "P", "P", "P", "P", "B", "B", "B", "B", "P", "P", "P", "P", "B", "B", "B", "B", "P", "P", "P", "P", "B", "B", "B", "B", "P", "P", "P", "P", "B", "B", "B", "B", "P", "P", "P", "P", "B", "B", "B", "B", "P", "P", "P", "P", "Eu", "P", "Eu", "Eu", "Si", "Si", "Si", "Si", "Eu", "Eu", "Si", "Si", "Si", "Si", "Eu", "Eu", "Si", "Si", "Si", "Si", "Eu", "Eu", "Si", "Si", "Si", "Si", "Eu", "Eu"], "cartesian_positions_angstrom": [[3.426, 1.476, -16.428], [0.356, 4.54, -16.366], [1.898, 3.015, -15.467], [5.49, 5.799, -14.851], [5.112, 2.628, -14.032], [2.227, 6.202, -14.06], [1.936, 2.97, -13.293], [0.068, 4.784, -11.615], [1.626, 0.477, -10.249], [4.797, 0.444, -10.253], [4.803, 2.755, -10.257], [1.602, 2.778, -10.168], [0.002, 0.11, -9.104], [3.21, 0.107, -9.109], [3.213, 3.095, -9.094], [6.398, 3.091, -9.065], [3.212, 4.806, -8.068], [6.406, 4.81, -8.043], [3.219, 1.597, -7.852], [6.399, 1.594, -7.844], [1.608, 4.806, -6.886], [4.803, 4.811, -6.878], [1.604, 1.599, -6.759], [4.807, 1.591, -6.738], [1.607, -0.022, -5.68], [1.605, 3.222, -5.683], [4.808, -0.026, -5.667], [4.808, 3.225, -5.677], [3.204, 3.22, -4.54], [3.204, -0.017, -4.536], [6.412, 3.222, -4.54], [6.414, -0.018, -4.538], [3.205, 4.807, -3.399], [3.205, 1.602, -3.399], [6.409, 4.807, -3.399], [6.409, 1.602, -3.399], [4.807, 1.602, -2.266], [4.807, 4.807, -2.266], [1.602, 1.602, -2.266], [1.602, 4.807, -2.266], [4.807, 3.205, -1.133], [4.807, 0.0, -1.133], [1.602, 3.205, -1.133], [1.602, 0.0, -1.133], [0.0, 0.0, 0.0], [0.0, 3.205, 0.0], [3.205, 0.0, 0.0], [3.205, 3.205, 0.0], [0.0, 1.602, 1.133], [0.0, 4.807, 1.133], [3.205, 1.602, 1.133], [3.205, 4.807, 1.133], [1.602, 4.807, 2.266], [1.602, 1.602, 2.266], [4.807, 4.807, 2.266], [4.807, 1.602, 2.266], [1.602, 0.0, 3.399], [1.602, 3.205, 3.399], [4.807, 0.0, 3.399], [4.807, 3.205, 3.399], [3.205, 3.202, 4.532], [3.205, -0.004, 4.533], [0.0, 3.202, 4.548], [-0.0, -0.002, 4.55], [3.207, 4.802, 5.668], [3.206, 1.599, 5.667], [0.0, 4.803, 5.696], [0.0, 1.601, 5.697], [1.625, 1.595, 6.82], [1.626, 4.795, 6.82], [4.786, 1.598, 6.823], [4.786, 4.8, 6.824], [1.631, 6.4, 7.951], [1.628, 3.194, 7.963], [4.782, 6.403, 7.962], [4.784, 3.197, 7.967], [0.01, -0.011, 9.021], [6.411, 3.191, 9.041], [3.2, -0.006, 9.167], [3.205, 3.182, 9.174], [0.015, 4.803, 10.132], [6.41, 1.578, 10.14], [3.21, 4.795, 10.33], [3.2, 1.582, 10.363], [4.928, 4.798, 11.358], [4.913, 1.578, 11.386], [1.488, 1.583, 11.403], [1.501, 4.786, 11.391], [5.242, 3.184, 12.468], [5.262, -0.012, 12.545], [1.133, 3.169, 12.548], [1.166, -0.013, 12.542], [3.247, 4.713, 13.923], [5.035, 2.882, 15.694], [1.803, 2.608, 16.492], [5.338, 6.106, 16.467], [2.18, 5.747, 17.303], [4.983, 2.915, 17.877], [3.459, 4.457, 18.799], [0.12, 1.382, 18.851], [0.31, 4.554, 19.942], [3.354, 1.188, 19.945], [3.44, 4.468, 21.134], [0.216, 1.283, 21.148], [5.024, 6.092, 22.194], [1.814, 2.885, 22.195], [1.817, 6.089, 23.357], [5.018, 2.889, 23.359], [5.026, 6.096, 24.488], [1.811, 2.88, 24.488], [3.418, 1.283, 25.567], [0.214, 4.487, 25.567], [0.217, 1.279, 26.697], [3.413, 4.493, 26.696], [3.42, 1.286, 27.856], [0.212, 4.484, 27.856], [5.024, 2.881, 28.89], [1.838, 6.068, 28.914], [1.746, 2.784, 30.105], [5.125, 6.161, 30.101]]}}, {"contact_face": "(110)", "contact_strains_percent": [6.2, -6.1], "area_angstrom2": 41.1, "formula": "B36Eu13P41Si18", "electron_barrier_eV": 0.94, "hole_barrier_eV": 1.0, "interface_energy_J_per_m2": 0.51, "rough_electron_barriers_at_the_semiconductors_upper_and_lower_faces_from_the_field_in_its_middle_eV": [0.67, 1.22], "k_mesh": [6, 4, 1], "largest_force_eV_per_angstrom": 0.062, "relaxation_settled": true, "thickest_mixed_layer_angstrom": 1.9, "contact_atoms": 31, "contact_atoms_over_3.6_angstrom_from_the_semiconductors": 23, "structure_from_the_learned_potential": {"lattice_angstrom": [[-6.409, 0.0, 0.0], [-3.205, -6.409, 0.0], [-1.093, 0.851, 42.286]], "species": ["Si", "Si", "Eu", "Si", "Eu", "Si", "P", "Si", "Eu", "Eu", "P", "P", "P", "P", "B", "B", "B", "B", "P", "P", "P", "P", "B", "B", "B", "B", "P", "P", "P", "P", "B", "B", "B", "B", "P", "P", "P", "P", "B", "B", "B", "B", "P", "P", "P", "P", "B", "B", "B", "B", "P", "P", "P", "P", "B", "B", "B", "B", "P", "P", "P", "P", "B", "B", "B", "B", "P", "P", "P", "P", "B", "B", "B", "B", "P", "P", "P", "P", "B", "B", "B", "B", "P", "P", "P", "P", "Eu", "Eu", "Eu", "Si", "Eu", "Si", "Si", "Si", "Eu", "Si", "Si", "Eu", "Si", "Si", "Eu", "Si", "Si", "Eu", "Si", "Si", "Eu", "Si"], "cartesian_positions_angstrom": [[-4.495, -0.445, -16.853], [-4.521, -2.705, -16.802], [-1.278, -1.584, -16.818], [-9.119, -5.92, -15.148], [-6.081, -4.822, -15.202], [-3.05, -3.648, -15.116], [-1.241, -0.521, -13.83], [-1.357, -2.726, -13.675], [-4.517, -1.544, -13.269], [-3.183, -4.847, -11.876], [-4.81, -2.749, -10.225], [-4.786, -0.46, -10.211], [-1.594, -2.726, -10.201], [-1.615, -0.449, -10.185], [-6.41, -3.098, -9.093], [-6.409, -0.112, -9.075], [-3.198, -3.086, -9.077], [-3.198, -0.104, -9.067], [-6.409, -4.803, -8.061], [-3.2, -4.803, -8.056], [-6.401, -1.606, -7.838], [-3.207, -1.6, -7.829], [-4.807, -4.804, -6.878], [-8.007, -4.803, -6.875], [-1.598, -1.604, -6.74], [-4.806, -1.604, -6.732], [-4.806, -3.229, -5.669], [-1.6, -3.227, -5.669], [-1.601, 0.024, -5.674], [-4.806, 0.025, -5.67], [-3.204, -6.393, -4.535], [-6.407, -6.393, -4.536], [-6.408, -3.22, -4.533], [-3.204, -3.22, -4.534], [-3.205, -4.807, -3.399], [-6.409, -4.807, -3.399], [-6.409, -1.602, -3.399], [-3.205, -1.602, -3.399], [-4.807, -1.602, -2.266], [-1.602, -1.602, -2.266], [-4.807, -4.807, -2.266], [-8.012, -4.807, -2.266], [-4.807, 0.0, -1.133], [-1.602, 0.0, -1.133], [-4.807, -3.205, -1.133], [-1.602, -3.205, -1.133], [-3.205, -3.205, 0.0], [-6.409, -3.205, 0.0], [0.0, 0.0, 0.0], [-3.205, 0.0, 0.0], [-3.205, -1.602, 1.133], [-6.409, -1.602, 1.133], [-3.205, -4.807, 1.133], [-6.409, -4.807, 1.133], [-8.012, -4.807, 2.266], [-4.807, -4.807, 2.266], [-4.807, -1.602, 2.266], [-1.602, -1.602, 2.266], [-1.602, -3.205, 3.399], [-4.807, -3.205, 3.399], [-4.807, 0.0, 3.399], [-1.602, 0.0, 3.399], [-3.204, -0.003, 4.536], [-0.001, -0.002, 4.536], [-3.198, -3.203, 4.532], [-6.416, -3.204, 4.532], [-6.408, -4.806, 5.664], [-3.209, -4.804, 5.664], [-3.208, -1.607, 5.675], [-6.408, -1.606, 5.674], [-8.014, -4.841, 6.786], [-1.603, -1.573, 6.805], [-4.809, -4.767, 6.804], [-4.809, -1.639, 6.822], [-8.012, -3.222, 7.862], [-4.809, -6.321, 7.934], [-4.81, -0.064, 7.935], [-4.812, -3.214, 8.043], [-6.415, -6.388, 9.069], [-3.205, -6.392, 9.07], [-3.101, -3.228, 9.095], [-6.52, -3.224, 9.108], [-2.753, -1.576, 10.153], [-6.874, -1.57, 10.172], [-2.774, -4.843, 10.264], [-6.854, -4.846, 10.277], [-4.805, -3.033, 11.689], [-1.709, -0.264, 12.667], [-7.875, -4.193, 13.983], [-4.679, -4.227, 14.468], [-5.357, -1.124, 15.655], [-5.728, -5.924, 15.701], [-2.116, -1.776, 15.74], [-7.32, -5.066, 17.271], [-3.901, -3.938, 17.437], [-7.192, -2.797, 17.486], [-8.763, -6.036, 18.977], [-2.396, -0.689, 18.977], [-5.53, -1.884, 18.969], [-3.966, -5.069, 20.588], [-7.189, -3.928, 20.617], [-3.963, -2.804, 20.609], [-5.563, -5.999, 22.216], [-5.57, -0.724, 22.224], [-2.369, -1.856, 22.236], [-7.159, -5.069, 23.859], [-3.98, -3.921, 23.84], [-7.167, -2.804, 23.868]]}, "structure_relaxed_in_r2scan": {"lattice_angstrom": [[-6.409, 0.0, 0.0], [-3.205, -6.409, 0.0], [-1.052, 0.83, 41.65]], "species": ["Si", "Si", "Eu", "Si", "Eu", "Si", "P", "Si", "Eu", "Eu", "P", "P", "P", "P", "B", "B", "B", "B", "P", "P", "P", "P", "B", "B", "B", "B", "P", "P", "P", "P", "B", "B", "B", "B", "P", "P", "P", "P", "B", "B", "B", "B", "P", "P", "P", "P", "B", "B", "B", "B", "P", "P", "P", "P", "B", "B", "B", "B", "P", "P", "P", "P", "B", "B", "B", "B", "P", "P", "P", "P", "B", "B", "B", "B", "P", "P", "P", "P", "B", "B", "B", "B", "P", "P", "P", "P", "Eu", "Eu", "Eu", "Si", "Eu", "Si", "Si", "Si", "Eu", "Si", "Si", "Eu", "Si", "Si", "Eu", "Si", "Si", "Eu", "Si", "Si", "Eu", "Si"], "cartesian_positions_angstrom": [[-4.571, -0.465, -16.625], [-4.534, -2.707, -16.55], [-1.314, -1.598, -16.613], [-9.236, -5.919, -14.98], [-6.123, -4.834, -15.074], [-3.006, -3.645, -14.916], [-1.339, -0.52, -13.713], [-1.264, -2.737, -13.541], [-4.593, -1.584, -13.285], [-3.181, -4.843, -11.845], [-4.802, -2.76, -10.242], [-4.787, -0.443, -10.23], [-1.601, -2.74, -10.22], [-1.608, -0.427, -10.209], [-6.409, -3.099, -9.112], [-6.409, -0.111, -9.084], [-3.199, -3.092, -9.086], [-3.197, -0.099, -9.089], [-6.408, -4.801, -8.067], [-3.198, -4.806, -8.052], [-6.397, -1.608, -7.851], [-3.21, -1.597, -7.846], [-4.808, -4.808, -6.886], [-8.005, -4.802, -6.882], [-1.6, -1.603, -6.752], [-4.805, -1.605, -6.74], [-4.806, -3.23, -5.676], [-1.599, -3.225, -5.678], [-1.6, 0.022, -5.68], [-4.805, 0.024, -5.678], [-3.203, -6.392, -4.537], [-6.409, -6.394, -4.537], [-6.407, -3.221, -4.535], [-3.203, -3.22, -4.537], [-3.205, -4.807, -3.399], [-6.409, -4.807, -3.399], [-6.409, -1.602, -3.399], [-3.205, -1.602, -3.399], [-4.807, -1.602, -2.266], [-1.602, -1.602, -2.266], [-4.807, -4.807, -2.266], [-8.012, -4.807, -2.266], [-4.807, 0.0, -1.133], [-1.602, 0.0, -1.133], [-4.807, -3.205, -1.133], [-1.602, -3.205, -1.133], [-3.205, -3.205, 0.0], [-6.409, -3.205, 0.0], [0.0, 0.0, 0.0], [-3.205, 0.0, 0.0], [-3.205, -1.602, 1.133], [-6.409, -1.602, 1.133], [-3.205, -4.807, 1.133], [-6.409, -4.807, 1.133], [-8.012, -4.807, 2.266], [-4.807, -4.807, 2.266], [-4.807, -1.602, 2.266], [-1.602, -1.602, 2.266], [-1.602, -3.205, 3.399], [-4.807, -3.205, 3.399], [-4.807, 0.0, 3.399], [-1.602, 0.0, 3.399], [-3.203, 0.006, 4.544], [-0.001, 0.006, 4.543], [-3.199, -3.199, 4.542], [-6.415, -3.199, 4.542], [-6.407, -4.798, 5.677], [-3.209, -4.8, 5.678], [-3.206, -1.597, 5.685], [-6.408, -1.596, 5.685], [-8.011, -4.829, 6.809], [-1.602, -1.564, 6.823], [-4.808, -4.763, 6.824], [-4.807, -1.626, 6.839], [-8.012, -3.208, 7.886], [-4.809, -6.319, 7.959], [-4.809, -0.049, 7.963], [-4.809, -3.202, 8.043], [-6.412, -6.383, 9.112], [-3.206, -6.384, 9.107], [-3.105, -3.215, 9.116], [-6.511, -3.213, 9.123], [-2.768, -1.571, 10.195], [-6.847, -1.567, 10.2], [-2.8, -4.817, 10.284], [-6.833, -4.818, 10.296], [-4.802, -3.025, 11.794], [-1.646, -0.386, 12.775], [-7.757, -4.267, 14.127], [-4.576, -4.305, 14.486], [-5.452, -1.069, 15.725], [-5.657, -5.985, 15.746], [-2.214, -1.854, 15.692], [-7.258, -5.107, 17.277], [-3.934, -3.955, 17.41], [-7.283, -2.849, 17.43], [-8.78, -6.073, 18.836], [-2.392, -0.734, 18.889], [-5.576, -1.908, 18.854], [-3.938, -5.085, 20.428], [-7.197, -3.966, 20.444], [-4.009, -2.834, 20.45], [-5.564, -6.033, 21.97], [-5.581, -0.753, 21.982], [-2.376, -1.88, 21.968], [-7.153, -5.09, 23.549], [-3.988, -3.947, 23.537], [-7.18, -2.837, 23.542]]}}], "notes_on_the_results": {"notes": ["in cells 1, 2 and 3 the two interfaces together are rich in the semiconductor's anions, as the search could choose among a face's endings and add atoms; a real contact with fewer to draw on could have another barrier", "at hole barriers under 0.37 eV the Fermi level is inside r²SCAN's own valence band, whose holes may hold the barrier up", "in 2 of its 3 cells the two crystals have mixed, so the interface isn't abrupt: the barrier there is that of the mixed layer found, and not of the contact's own crystal and face, and the interface energy includes the heat of that reaction, as far as this thin cell and short search let it go", "the search could add or remove atoms at the chemical potentials given, as if from a reservoir, and the interface energy includes what that gained; had the two crystals been their only source, with pure elements left over, the same cells would give 1.47 J/m², or less if those elements reacted in turn", "the learned potential has this contact's own cell up to 5% from r²SCAN's, so its choice of cells is less sure", "the learned potential has no spin; in r²SCAN the moments were started parallel, and some may have turned over; no other start was tried, though another order may lie lower, and the real crystal may be antiferromagnetic or nonmagnetic"]}, "run_times": ["structure search with the learned potential PET-MAD, 3 runs (108 to 166 atoms): 533 to 632 s each on 16 vCPUs (AMD EPYC, Intel Xeon).", "r²SCAN relaxation in our DFT code, 3 runs (108 to 166 atoms): 199 to 472 s each on 16 vCPUs (AMD EPYC, Intel Xeon).", "r²SCAN single point in our DFT code (166 atoms): 6,511 s on 16 vCPUs (AMD EPYC).", "r²SCAN single point in our DFT code, 2 runs (108 to 120 atoms): 222 to 347 s each on 16 vCPUs (AMD EPYC, Intel Xeon).", "r²SCAN relaxation of the bulk contact, strained and unstrained, in our DFT code, 3 runs (6 atoms): 112 to 288 s each on 4 vCPUs (AMD EPYC)."]}